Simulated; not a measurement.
{"formula": "PtGeSe", "space_group": "Pca2_1", "property": "orbital make-up of the electronic states", "method": {"name": "r²SCAN, with Löwdin's projections of the states", "program": "our DFT code", "known_error": "In our tests on 61 crystals, our DFT code and VASP agreed within 0.05 eV on a centre and 1 point on a share nine times in ten, but another choice of orbitals often changes a share by 10 to 60% of itself, and typically moves a centre by 0.1 eV, or by 0.3 for an early metal's d and 0.7 for a metal's p."}, "notes": ["Our DFT code projects the states on free atoms' orbitals, made orthogonal by Löwdin's method, and our own script averages over energy, so counts and shares are approximate.", "A shell's centre is the mean energy of the middle 80% of its filled states, over all its element's atoms, and its marks are the means around their 10% and 90% points. Its count includes its share of the bonds, so a formally empty shell has one too.", "Energies are from the valence-band top, and states are counted down to −12 eV, or −17 for Ge 4s, Ge 4p and Se 4p. A shell may have gaps between its marks, so its centre is a mean and needn't be a level. Weight in a distant band can pull a mark far out, and the centre too.", "The shares of the highest filled and the lowest empty state are means over any states that are degenerate with them. Those within 0.3 eV can differ, since a flatter band nearby can outweigh that state.", "The rest of the states lies in shells that aren't named, such as most elements' outer s, or in no orbital, as between the atoms. Most metals' empty p shells aren't projected on, so their neighbours' counts and shares take in part of that weight.", "These states are calculated without spin–orbit coupling, which would split Pt 5d and Se 4p."], "structure": {"cell": {"a": 6.054, "b": 6.111, "c": 6.025}, "sites": [["Pt", "4a", -0.0095, 0.2605, 0], ["Ge", "4a", 0.1177, 0.6253, 0.1212], ["Se", "4a", 0.1166, 0.1368, 0.3886]], "relaxed_in": "r²SCAN", "starting_structure": "a measured one from the Crystallography Open Database"}, "values": {"filled_shells": {"Pt 5d": {"electrons_per_atom": 8.8, "centre_eV": -3.58, "lower_mark_eV": -5.7, "upper_mark_eV": -1.9}, "Ge 4s": {"electrons_per_atom": 1.5, "centre_eV": -8.31, "lower_mark_eV": -10.7, "upper_mark_eV": -3.3}, "Ge 4p": {"electrons_per_atom": 2.5, "centre_eV": -3.44, "lower_mark_eV": null, "upper_mark_eV": -0.8}, "Se 4p": {"electrons_per_atom": 4.4, "centre_eV": -3.54, "lower_mark_eV": -6.6, "upper_mark_eV": -0.7}}, "shares_within_0.3_eV_of_the_valence_band_top_percent": {"Se 4p": 54, "Ge 4p": 26, "Pt 5d": 13, "Ge 4s": 1, "the rest": 6}, "shares_within_0.3_eV_of_the_conduction_band_bottom_percent": {"Pt 5d": 42, "Ge 4s": 19, "Se 4p": 18, "Ge 4p": 9, "the rest": 12}, "shares_of_the_highest_filled_state_percent": {"Se 4p": 55, "Ge 4p": 29, "Pt 5d": 10, "the rest": 5}, "shares_of_the_lowest_empty_state_percent": {"Pt 5d": 49, "Ge 4s": 21, "Se 4p": 12, "Ge 4p": 4, "the rest": 14}}, "ground_state": {"method": "r²SCAN", "program": "our DFT code", "energy_above_hull_meV_per_atom": 0, "magnetic_order": "none"}, "notes_on_the_results": {"notes": ["Part of Ge 4p lies far down, among the s bands, which pull its lower mark down to −8.5 eV, so that isn't given as a value.", "The remaining notes are on the crystal's structure and ground state.", "At its size, the gap in r²SCAN is typically 20 to 40% too narrow, by our tests, and can be under half the real one."]}, "run_times": {"this_property": ["Our DFT code, r²SCAN single point with density of states (12 atoms, 5×5×5 k-mesh, 9×9×9 k-mesh for the density of states): 41 s on 16 vCPUs (AMD EPYC)."]}}